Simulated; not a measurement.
{"formula": "Ra2NCl", "space_group": "R-3m", "property": "spin–orbit splittings at the band edges", "method": {"name": "r²SCAN with spin–orbit coupling", "program": "dft", "known_error": "In our tests on 11 semiconductors with no atom heavier than tellurium, r²SCAN's split-off energies were typically 5% under the measured ones (in Carrier and Wei, arXiv:cond-mat/0403409), while its gaps are usually too narrow, and its spin splittings have had only one test against measurement (Sakano et al., arXiv:1205.3005)."}, "notes": ["The bands, and so the gap, were made self-consistent with spin–orbit coupling, with no atom moved.", "The crystal has an inversion, which with time reversal keeps every level twofold, so no band's spins are split.", "Coordinates of k are in the reciprocal axes of the conventional cell.", "The remaining notes are on the crystal's structure and ground state.", "Nearly all the compounds of Ra from which the hull is built are copies of like elements' compounds, so a missing competing phase is likelier than usual.", "The gap in r²SCAN+rVV10 is typically 20 to 30% too narrow, by our tests."], "structure": {"cell": {"a": 4.188, "c": 23.66}, "sites": [["Ra", "6c", 0, 0, 0.2685], ["N", "3a", 0, 0, 0], ["Cl", "3b", 0, 0, 0.5]], "relaxed_in": "r²SCAN+rVV10", "starting_structure": "a guess, made by putting other elements into another crystal's structure, with its cell estimated from like compounds, by learned potentials and a fit to DFT's volumes"}, "values": {"r²SCAN_gap_without_the_coupling_eV": 1.17, "r²SCAN_gap_with_the_coupling_eV": 1.11, "valence_top_at": "zone-boundary point k = (0, 0.5, 1)", "conduction_bottom_at": "zone-boundary point k = (0, 0.5, 1)", "valence_spin_splitting_meV": 0, "valence_spin_splitting_coefficient_α_eV_Å": 0, "conduction_spin_splitting_meV": 0, "conduction_spin_splitting_coefficient_α_eV_Å": 0}, "ground_state": {"method": "r²SCAN+rVV10", "program": "dft", "energy_above_hull_meV_per_atom": 0, "magnetic_order": "none"}, "notes_on_the_results": {"notes": ["Without the coupling, neither edge is a threefold level that lies clear of the other bands, so no split-off energy is given."]}, "run_times": {"this_property": ["r²SCAN single point, 2 runs (4 atoms): 5 s (100 k-points) and 8 s (392 k-points) on 4 vCPUs (AMD EPYC).", "r²SCAN single point with band energies, 2 runs (4 atoms, 100 k-points): 5 s (bands at 8 k-points) and 11 s (bands at 68 k-points) on 4 vCPUs (AMD EPYC).", "r²SCAN+SOC single point with band energies (4 atoms, 100 k-points, with a search for the band edges over many further k-points): 22 s on 16 vCPUs (AMD EPYC).", "Together these used 7.8 vCPU-minutes."]}}